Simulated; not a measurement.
{"formula": "Ca2P2Se6", "space_group": "P2_1/c", "property": "vacancy", "of": {"defect": "P vacancy", "charge": 0}, "method": {"name": "r²SCAN supercell, relaxed in a fixed cell", "program": "dft", "known_error": "In 25 pure metals the vacancy's energy was 0.3 eV from the measured one on average and up to 1.1 eV off, and five vacancies other than O's in compounds with a gap were 0.2 to 1.1 eV too low; no alloy or metallic compound was checked, and of magnetic compounds only two oxides, whose O vacancies were 0.3 and 0.9 eV too high."}, "notes": ["It is in a supercell of 60 atoms that repeats every 10.2 Å.", "In the compound the chemical potential of P is at most its element's, and wherever it is lower, the vacancy costs less by as much.", "Only the neutral defect was calculated, though in a crystal with a gap a charged one may cost less.", "The remaining notes are on the crystal's structure and ground state.", "The gap in r²SCAN is typically 20 to 30% too narrow, by our tests."], "caution": "The crystal's structure or ground state is in some doubt; see the notes after the results.", "structure": {"cell": {"a": 6.897, "b": 7.575, "c": 11.697, "beta": 124.04}, "sites": [["Ca", "4e", 0.2145, 0.1154, 0.2529], ["P", "4e", 0.1289, 0.6064, 0.0636], ["Se", "4e", 0.0947, 0.1898, 0.9352], ["Se", "4e", 0.2737, 0.7011, 0.9493], ["Se", "4e", 0.3877, 0.0127, 0.7631]], "relaxed_in": "r²SCAN", "starting_structure": "a measured one from the Crystallography Open Database"}, "values": {"formation_energy_with_its_atom_put_in_its_element_eV": 2.52, "the_same_with_no_atom_moved_eV": 5.41, "element_as": "black P (space group Cmce; measured enthalpies usually start from red P or else from white P, which lies higher)", "change_of_net_moment_muB": 1.0}, "ground_state": {"method": "r²SCAN", "program": "dft", "energy_above_hull_meV_per_atom": 0, "magnetic_order": "none"}, "notes_on_the_results": {"notes": ["Relaxing moves the nearest atoms: 3 Se by between 1.43 Å inwards and 0.16 Å outwards; 1 P by 0.01 Å inwards. The distances that shorten by 0.4 Å or more, to under 3.6 Å, are 1 Se–Se from 3.71 to 2.34 Å, 1 P–Se from 3.45 to 2.32 Å, 1 Se–Se from 3.58 to 2.94 Å and 1 Se–Se from 4.04 to 3.53 Å.", "The crystal's gap in r²SCAN is 2.61 eV, and the vacancy leaves 1.0 electrons in it, about 0.8 eV above the valence band, and 1.0 empty states in it, about 1.8 eV above the valence band. Further filled levels lie up to about 0.2 eV above the valence band.", "A learned potential (PET-OMat) gave DFT its first guess. It also pushed the atoms around this vacancy to look for other minima, and the lowest that it reached in that way led DFT to the form that counts. Such a search can miss a still lower one. Six further starting structures for DFT had a new bond between two of the vacancy's anions, or one anion moved into the empty site. Those gave no clearly lower form. Also relaxed: the same site from a starting structure with an anion in the empty site, 0.17 eV higher (its largest move is Se's 1.63 Å, its shortest new contact is Se–Se at 2.35 Å and its highest filled level lies about 1.2 eV above the valence band); the same site from a starting structure with bonded anions, 0.21 eV higher (its largest move is Se's 1.67 Å, its shortest new contact is Se–Se at 2.36 Å and its highest filled level lies about 1.2 eV above the valence band); the same site from its first guess, 0.27 eV higher (its largest move is Se's 1.62 Å, its shortest new contact is Se–Se at 2.36 Å and its highest filled level lies about 1.2 eV above the valence band); the same site from the undistorted crystal, 0.67 eV higher.", "The remaining notes are on the crystal's structure and ground state.", "Learned potentials relaxed some other structures of this formula and put them higher, and DFT didn't calculate them, so one may still be lower."]}, "run_times": {"this_property": ["The learned potential PET-OMat, relaxations of a supercell with a vacancy (59 atoms, 1 defect position): 44 s on 16 vCPUs (AMD EPYC).", "r²SCAN relaxation in a fixed cell, 19 runs (6 k-points): from 26 s (60 atoms, 5 steps) to 2.6 min (59 atoms, 17 steps) on 16 vCPUs, summing to 29 min.", "r²SCAN single point, 21 runs: from 12 s (20 atoms, 54 k-points) to 2.2 min (59 atoms, 18 k-points, spin-polarised) on 16 vCPUs (Intel Xeon), summing to 20 min.", "r²SCAN single point (20 atoms, 18 k-points): 11 s on 4 vCPUs (Intel Xeon).", "Together these used 13 vCPU-hours.", "Its runs, timed or not, include those on the perfect crystal, but not any shared ones behind its element's energy."]}}